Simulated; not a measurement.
{"material": "amorphous Nd₀.₇Y₀.₃O₁.₅ on 4H-SiC", "family": "amorphous insulators on GaN and silicon carbide", "design": {"channel": "4H-SiC", "host": "Nd", "guest": "Y", "share": 0.3, "nitrogen": 0}, "what": "one periodic stack of partly crystallised Nd₀.₇Y₀.₃O₁.₅ and 4H-SiC(0001), with two interfaces", "formula": "Nd25Y11C120H24O66Si120", "method": "Quenched from the melt with the learned potential PET-MAD, and partly relaxed in r²SCAN (our DFT code) with the channel's inner planes held. The barriers use this stack's line-up, HSE06 edges for the channel, and dielectric-dependent PBE0 edges for the vibrating glass. The channel is two mirrored halves, whose backs are capped with hydrogen and face each other across a gap.", "check_against_measurements": {"summary": "Barriers for holes were compared with 18 photoemission values from three groups, mostly of simple oxides on GaN. A change of insulator within one group's values was 0.63 eV off, against 1.03 eV for predicting no change, but among the metal oxides alone it was hardly better than predicting no change. Barriers for electrons failed the same check (1.6 eV off, no better than no change), and oxynitrides, the interface's own dipole and the other properties are unchecked.", "properties": {"barrier for holes": {"bar": "missed, with an error in a change of 0.63 eV, where 0.5 was allowed and predicting no change gives 1.03", "least_change_taken_as_resolved": "0.65 eV"}}, "failed": {"barrier for electrons": "an error in a change of 1.63 eV, against a bar of 0.50 and 1.60 for predicting no change"}}, "known_limit": "Against 12 measured cases on GaN and SiC, ten of this method's conduction edges were within about 0.8 eV, as often high as low. MgO's was about 3 eV too low, and that of an oxide of Al and Ti 1.5 eV too high. So a change in the barrier for electrons between insulators was no better than predicting none. Where our DFT code holds a lanthanide's 4f shell in the core, it uses pslibrary's PAW files with an added f projector. That projector was set by agreement with VASP, so a repeat in VASP isn't wholly independent.", "caveats": ["The learned potential treated Nd as La. DFT has Nd with its 4f shell in the core, so the edges leave out any 4f levels.", "By our own rule, a cell is partly crystallised if its cations' strongest Bragg peak is over half a perfect crystal's. Glassy ones have 0.15 to 0.4 of it, and some lie between.", "The hybrid's gaps of these glasses can miss those of real films by about 2 eV either way. Silica's is 9.9 eV against a measured 8.9 (Afanas'ev and Stesmans, 2000), and MgO's barriers on GaN are 2.3 eV for holes and 0.1 for electrons, against a measured 1.2 and 2.8 (Supardan and colleagues, 2019)."], "caution": "Some of these results are doubtful; see the notes after them.", "quench_ps": 13.8, "partly_crystallised": true, "strongest_bragg_peak_of_the_cations": 0.507, "barriers_ev": {"electrons": -0.319, "holes": 2.252}, "r2scan_gap_at_one_k_point_ev": 1.724, "largest_force_left_ev_angstrom": 0.487, "structure_from_learned_potential": {"lattice_angstrom": [[9.228, 5.328, 0.0], [-9.228, 5.328, 0.0], [0.0, 0.0, 46.288]], "sites_fractional": [["Si", 0.003, 0.4983, 0.5927], ["Si", 0.1542, 0.8267, 0.5903], ["Si", 0.9961, 0.9965, 0.5934], ["Si", 0.1709, 0.3323, 0.5926], ["Si", 0.3353, 0.6816, 0.5914], ["Si", 0.3287, 0.1572, 0.5931], ["Si", 0.4977, 0.5103, 0.5927], ["Si", 0.6664, 0.838, 0.5923], ["Si", 0.5102, 0.0068, 0.5916], ["Si", 0.667, 0.3368, 0.5931], ["Si", 0.8271, 0.6683, 0.5926], ["Si", 0.8411, 0.1675, 0.5926], ["C", 0.1632, 0.6657, 0.5776], ["C", 0.3328, 0.9948, 0.5792], ["C", 0.1663, 0.1637, 0.5793], ["C", 0.3311, 0.5063, 0.5792], ["C", 0.5035, 0.8394, 0.5775], ["C", 0.4964, 0.3346, 0.5809], ["C", 0.6641, 0.6693, 0.5783], ["C", 0.8341, 0.0009, 0.5784], ["C", 0.6739, 0.1738, 0.5789], ["C", 0.8345, 0.502, 0.5799], ["C", 0.993, 0.8324, 0.5776], ["C", 0.0044, 0.3336, 0.5789], ["Si", 0.1658, 0.666, 0.5373], ["Si", 0.3333, 0.999, 0.5379], ["Si", 0.1664, 0.1659, 0.5382], ["Si", 0.3328, 0.5011, 0.538], ["Si", 0.5007, 0.8344, 0.5373], ["Si", 0.4992, 0.3337, 0.5386], ["Si", 0.6663, 0.6672, 0.5377], ["Si", 0.8336, 0.0001, 0.5378], ["Si", 0.6683, 0.1681, 0.5379], ["Si", 0.8336, 0.5003, 0.5383], ["Si", 0.9982, 0.8332, 0.5374], ["Si", 0.0008, 0.3333, 0.5379], ["C", 0.1667, 0.5, 0.5242], ["C", 0.3333, 0.8333, 0.5242], ["C", 0.1667, 1.0, 0.5242], ["C", 0.3333, 0.3333, 0.5242], ["C", 0.5, 0.6667, 0.5242], ["C", 0.5, 0.1667, 0.5242], ["C", 0.6667, 0.5, 0.5242], ["C", 0.8333, 0.8333, 0.5242], ["C", 0.6667, 1.0, 0.5242], ["C", 0.8333, 0.3333, 0.5242], ["C", 0.0, 0.6667, 0.5242], ["C", 0.0, 0.1667, 0.5242], ["Si", 0.1667, 0.5, 0.4832], ["Si", 0.3333, 0.8333, 0.4832], ["Si", 0.1667, 1.0, 0.4832], ["Si", 0.3333, 0.3333, 0.4832], ["Si", 0.5, 0.6667, 0.4832], ["Si", 0.5, 0.1667, 0.4832], ["Si", 0.6667, 0.5, 0.4832], ["Si", 0.8333, 0.8333, 0.4832], ["Si", 0.6667, 1.0, 0.4832], ["Si", 0.8333, 0.3333, 0.4832], ["Si", 0.0, 0.6667, 0.4832], ["Si", 0.0, 0.1667, 0.4832], ["C", 0.1667, 0.6667, 0.4696], ["C", 0.3333, 0.0, 0.4696], ["C", 0.1667, 0.1667, 0.4696], ["C", 0.3333, 0.5, 0.4696], ["C", 0.5, 0.8333, 0.4696], ["C", 0.5, 0.3333, 0.4696], ["C", 0.6667, 0.6667, 0.4696], ["C", 0.8333, 0.0, 0.4696], ["C", 0.6667, 0.1667, 0.4696], ["C", 0.8333, 0.5, 0.4696], ["C", 0.0, 0.8333, 0.4696], ["C", 0.0, 0.3333, 0.4696], ["Si", 0.1667, 0.6667, 0.4288], ["Si", 0.3333, 0.0, 0.4288], ["Si", 0.1667, 0.1667, 0.4288], ["Si", 0.3333, 0.5, 0.4288], ["Si", 0.5, 0.8333, 0.4288], ["Si", 0.5, 0.3333, 0.4288], ["Si", 0.6667, 0.6667, 0.4288], ["Si", 0.8333, 0.0, 0.4288], ["Si", 0.6667, 0.1667, 0.4288], ["Si", 0.8333, 0.5, 0.4288], ["Si", 0.0, 0.8333, 0.4288], ["Si", 0.0, 0.3333, 0.4288], ["C", 1.0, 0.5, 0.4154], ["C", 0.1667, 0.8333, 0.4154], ["C", 0.0, 0.0, 0.4154], ["C", 0.1667, 0.3333, 0.4154], ["C", 0.3333, 0.6667, 0.4154], ["C", 0.3333, 0.1667, 0.4154], ["C", 0.5, 0.5, 0.4154], ["C", 0.6667, 0.8333, 0.4154], ["C", 0.5, 1.0, 0.4154], ["C", 0.6667, 0.3333, 0.4154], ["C", 0.8333, 0.6667, 0.4154], ["C", 0.8333, 0.1667, 0.4154], ["Si", 1.0, 0.5, 0.3745], ["Si", 0.1667, 0.8333, 0.3745], ["Si", 0.0, 0.0, 0.3745], ["Si", 0.1667, 0.3333, 0.3745], ["Si", 0.3333, 0.6667, 0.3745], ["Si", 0.3333, 0.1667, 0.3745], ["Si", 0.5, 0.5, 0.3745], ["Si", 0.6667, 0.8333, 0.3745], ["Si", 0.5, 1.0, 0.3745], ["Si", 0.6667, 0.3333, 0.3745], ["Si", 0.8333, 0.6667, 0.3745], ["Si", 0.8333, 0.1667, 0.3745], ["C", 0.1667, 0.6667, 0.3608], ["C", 0.3333, 0.0, 0.3608], ["C", 0.1667, 0.1667, 0.3608], ["C", 0.3333, 0.5, 0.3608], ["C", 0.5, 0.8333, 0.3608], ["C", 0.5, 0.3333, 0.3608], ["C", 0.6667, 0.6667, 0.3608], ["C", 0.8333, 0.0, 0.3608], ["C", 0.6667, 0.1667, 0.3608], ["C", 0.8333, 0.5, 0.3608], ["C", 0.0, 0.8333, 0.3608], ["C", 0.0, 0.3333, 0.3608], ["H", 0.1667, 0.6667, 0.3377], ["H", 0.3333, 0.0, 0.3377], ["H", 0.1667, 0.1667, 0.3377], ["H", 0.3333, 0.5, 0.3377], ["H", 0.5, 0.8333, 0.3377], ["H", 0.5, 0.3333, 0.3377], ["H", 0.6667, 0.6667, 0.3377], ["H", 0.8333, 0.0, 0.3377], ["H", 0.6667, 0.1667, 0.3377], ["H", 0.8333, 0.5, 0.3377], ["H", 0.0, 0.8333, 0.3377], ["H", 0.0, 0.3333, 0.3377], ["Si", 0.0017, 0.5061, 0.9995], ["Si", 0.1637, 0.8342, 0.0005], ["Si", 0.9961, 0.9995, 0.9997], ["Si", 0.1664, 0.3361, 0.997], ["Si", 0.334, 0.6706, 0.9988], ["Si", 0.3325, 0.1669, 0.999], ["Si", 0.5014, 0.5006, 0.9992], ["Si", 0.6683, 0.834, 0.9994], ["Si", 0.501, 0.0037, 0.9972], ["Si", 0.6682, 0.3374, 0.0003], ["Si", 0.8323, 0.6661, 0.007], ["Si", 0.8325, 0.1695, 0.999], ["C", 0.1679, 0.6696, 0.0138], ["C", 0.3337, 0.0009, 0.0129], ["C", 0.1647, 0.1678, 0.0121], ["C", 0.3332, 0.5014, 0.0122], ["C", 0.5017, 0.8368, 0.0122], ["C", 0.4988, 0.3339, 0.0135], ["C", 0.6646, 0.6673, 0.0146], ["C", 0.8324, 0.002, 0.0134], ["C", 0.6658, 0.168, 0.013], ["C", 0.8348, 0.5004, 0.0152], ["C", 0.9992, 0.8364, 0.015], ["C", 0.0011, 0.3364, 0.0124], ["Si", 0.1674, 0.667, 0.0542], ["Si", 0.3342, 0.0003, 0.0538], ["Si", 0.1663, 0.1674, 0.0536], ["Si", 0.3327, 0.4998, 0.0535], ["Si", 0.5003, 0.8344, 0.0536], ["Si", 0.4993, 0.333, 0.0541], ["Si", 0.6658, 0.6666, 0.0552], ["Si", 0.8331, 0.0007, 0.0541], ["Si", 0.666, 0.1662, 0.0538], ["Si", 0.8336, 0.4996, 0.0554], ["Si", 0.0001, 0.8342, 0.0554], ["Si", 0.0006, 0.3339, 0.0536], ["C", 0.1667, 0.5, 0.0679], ["C", 0.3333, 0.8333, 0.0679], ["C", 0.1667, 1.0, 0.0679], ["C", 0.3333, 0.3333, 0.0679], ["C", 0.5, 0.6667, 0.0679], ["C", 0.5, 0.1667, 0.0679], ["C", 0.6667, 0.5, 0.0679], ["C", 0.8333, 0.8333, 0.0679], ["C", 0.6667, 1.0, 0.0679], ["C", 0.8333, 0.3333, 0.0679], ["C", 0.0, 0.6667, 0.0679], ["C", 0.0, 0.1667, 0.0679], ["Si", 0.1667, 0.5, 0.1088], ["Si", 0.3333, 0.8333, 0.1088], ["Si", 0.1667, 1.0, 0.1088], ["Si", 0.3333, 0.3333, 0.1088], ["Si", 0.5, 0.6667, 0.1088], ["Si", 0.5, 0.1667, 0.1088], ["Si", 0.6667, 0.5, 0.1088], ["Si", 0.8333, 0.8333, 0.1088], ["Si", 0.6667, 1.0, 0.1088], ["Si", 0.8333, 0.3333, 0.1088], ["Si", 0.0, 0.6667, 0.1088], ["Si", 0.0, 0.1667, 0.1088], ["C", 0.1667, 0.6667, 0.1224], ["C", 0.3333, 0.0, 0.1224], ["C", 0.1667, 0.1667, 0.1224], ["C", 0.3333, 0.5, 0.1224], ["C", 0.5, 0.8333, 0.1224], ["C", 0.5, 0.3333, 0.1224], ["C", 0.6667, 0.6667, 0.1224], ["C", 0.8333, 0.0, 0.1224], ["C", 0.6667, 0.1667, 0.1224], ["C", 0.8333, 0.5, 0.1224], ["C", 0.0, 0.8333, 0.1224], ["C", 0.0, 0.3333, 0.1224], ["Si", 0.1667, 0.6667, 0.1632], ["Si", 0.3333, 0.0, 0.1632], ["Si", 0.1667, 0.1667, 0.1632], ["Si", 0.3333, 0.5, 0.1632], ["Si", 0.5, 0.8333, 0.1632], ["Si", 0.5, 0.3333, 0.1632], ["Si", 0.6667, 0.6667, 0.1632], ["Si", 0.8333, 0.0, 0.1632], ["Si", 0.6667, 0.1667, 0.1632], ["Si", 0.8333, 0.5, 0.1632], ["Si", 0.0, 0.8333, 0.1632], ["Si", 0.0, 0.3333, 0.1632], ["C", 1.0, 0.5, 0.1767], ["C", 0.1667, 0.8333, 0.1767], ["C", 0.0, 0.0, 0.1767], ["C", 0.1667, 0.3333, 0.1767], ["C", 0.3333, 0.6667, 0.1767], ["C", 0.3333, 0.1667, 0.1767], ["C", 0.5, 0.5, 0.1767], ["C", 0.6667, 0.8333, 0.1767], ["C", 0.5, 1.0, 0.1767], ["C", 0.6667, 0.3333, 0.1767], ["C", 0.8333, 0.6667, 0.1767], ["C", 0.8333, 0.1667, 0.1767], ["Si", 1.0, 0.5, 0.2176], ["Si", 0.1667, 0.8333, 0.2176], ["Si", 0.0, 0.0, 0.2176], ["Si", 0.1667, 0.3333, 0.2176], ["Si", 0.3333, 0.6667, 0.2176], ["Si", 0.3333, 0.1667, 0.2176], ["Si", 0.5, 0.5, 0.2176], ["Si", 0.6667, 0.8333, 0.2176], ["Si", 0.5, 1.0, 0.2176], ["Si", 0.6667, 0.3333, 0.2176], ["Si", 0.8333, 0.6667, 0.2176], ["Si", 0.8333, 0.1667, 0.2176], ["C", 0.1667, 0.6667, 0.2312], ["C", 0.3333, 0.0, 0.2312], ["C", 0.1667, 0.1667, 0.2312], ["C", 0.3333, 0.5, 0.2312], ["C", 0.5, 0.8333, 0.2312], ["C", 0.5, 0.3333, 0.2312], ["C", 0.6667, 0.6667, 0.2312], ["C", 0.8333, 0.0, 0.2312], ["C", 0.6667, 0.1667, 0.2312], ["C", 0.8333, 0.5, 0.2312], ["C", 0.0, 0.8333, 0.2312], ["C", 0.0, 0.3333, 0.2312], ["H", 0.1667, 0.6667, 0.2543], ["H", 0.3333, 0.0, 0.2543], ["H", 0.1667, 0.1667, 0.2543], ["H", 0.3333, 0.5, 0.2543], ["H", 0.5, 0.8333, 0.2543], ["H", 0.5, 0.3333, 0.2543], ["H", 0.6667, 0.6667, 0.2543], ["H", 0.8333, 0.0, 0.2543], ["H", 0.6667, 0.1667, 0.2543], ["H", 0.8333, 0.5, 0.2543], ["H", 0.0, 0.8333, 0.2543], ["H", 0.0, 0.3333, 0.2543], ["O", 0.8127, 0.6676, 0.6279], ["O", 0.2254, 0.8151, 0.8543], ["O", 0.3368, 0.7188, 0.626], ["Nd", 0.7757, 0.4065, 0.8617], ["Y", 0.5881, 0.6916, 0.7478], ["O", 0.795, 0.6365, 0.8519], ["O", 0.802, 0.4495, 0.8051], ["O", 0.7374, 0.7875, 0.9077], ["O", 0.4787, 0.8397, 0.8285], ["O", 0.7794, 0.6439, 0.7519], ["O", 0.4816, 0.8178, 0.7645], ["O", 0.8314, 0.1694, 0.9639], ["O", 0.6145, 0.8435, 0.7097], ["Nd", 0.9383, 0.148, 0.8597], ["O", 0.994, 0.3447, 0.7488], ["O", 0.1676, 0.3387, 0.9611], ["O", 0.1619, 0.779, 0.7409], ["O", 0.045, 0.8319, 0.8051], ["Nd", 0.3823, 0.2765, 0.8629], ["Nd", 0.7263, 0.2081, 0.6588], ["O", 0.8825, 0.7054, 0.6934], ["Y", 0.3252, 0.9215, 0.6482], ["Y", 0.961, 0.638, 0.6544], ["O", 0.8602, 0.1695, 0.6282], ["O", 0.1456, 0.109, 0.7479], ["Nd", 0.0291, 0.8485, 0.8617], ["O", 0.3531, 0.0492, 0.7762], ["O", 0.1838, 0.3271, 0.6284], ["Nd", 0.8565, 0.7396, 0.9423], ["Y", 0.8133, 0.6633, 0.8021], ["Y", 0.9523, 0.3581, 0.9324], ["Nd", 0.3585, 0.4922, 0.8033], ["Nd", 0.2644, 0.8118, 0.9286], ["Nd", 0.2661, 0.8095, 0.7945], ["O", 0.96, 0.1646, 0.9105], ["O", 0.5584, 0.5318, 0.6922], ["O", 0.7458, 0.1452, 0.786], ["O", 0.4334, 0.7681, 0.8956], ["O", 0.2615, 0.2235, 0.6884], ["O", 0.3981, 0.043, 0.904], ["O", 0.0506, 0.8523, 0.9117], ["Y", 0.4761, 0.9745, 0.866], ["O", 0.6813, 0.8248, 0.9646], ["O", 0.5022, 0.01, 0.9614], ["Nd", 0.5749, 0.2406, 0.7926], ["O", 0.5313, 0.0251, 0.627], ["O", 0.7492, 0.3203, 0.9083], ["O", 0.6113, 0.6759, 0.7985], ["Nd", 0.7155, 0.774, 0.667], ["O", 0.1253, 0.8109, 0.6252], ["Nd", 0.3591, 0.1206, 0.7273], ["Nd", 0.3882, 0.8205, 0.7174], ["O", 0.4901, 0.5285, 0.6281], ["O", 0.1457, 0.5321, 0.9085], ["O", 0.3948, 0.5106, 0.8565], ["Y", 0.7015, 0.4899, 0.716], ["O", 0.3327, 0.165, 0.9639], ["Y", 0.0482, 0.1499, 0.6614], ["O", 0.0404, 0.3327, 0.6855], ["O", 0.0133, 0.4957, 0.6284], ["O", 0.5558, 0.2011, 0.8462], ["Nd", 0.0358, 0.5377, 0.7184], ["O", 0.8073, 0.9188, 0.7603], ["O", 0.1424, 0.1037, 0.8656], ["O", 0.8223, 0.4248, 0.687], ["O", 0.967, 0.3827, 0.8494], ["O", 0.14, 0.8301, 0.9662], ["O", 0.9132, 0.0088, 0.6983], ["Nd", 0.2197, 0.5937, 0.8619], ["O", 0.6948, 0.0096, 0.8755], ["O", 0.0889, 0.2591, 0.8103], ["O", 0.3344, 0.6779, 0.9636], ["Nd", 0.6291, 0.7498, 0.8635], ["O", 0.989, 0.9894, 0.6285], ["Y", 0.67, 0.9178, 0.8003], ["Nd", 0.2345, 0.5314, 0.6574], ["O", 0.4503, 0.0398, 0.6883], ["O", 0.996, 0.5183, 0.965], ["Nd", 0.3738, 0.5337, 0.9304], ["Nd", 0.1464, 0.12, 0.9278], ["Y", 0.964, 0.3638, 0.7976], ["O", 0.5168, 0.514, 0.9644], ["O", 0.3236, 0.1313, 0.6286], ["Nd", 0.8032, 0.0868, 0.7341], ["O", 0.8348, 0.9235, 0.833], ["O", 0.3897, 0.3239, 0.9118], ["O", 0.6804, 0.3553, 0.966], ["O", 0.1782, 0.5676, 0.8046], ["Nd", 0.9747, 0.8648, 0.7315], ["Nd", 0.1493, 0.0905, 0.7975], ["Nd", 0.2049, 0.3404, 0.7266], ["O", 0.5841, 0.2834, 0.7397], ["Nd", 0.4586, 0.3439, 0.655], ["O", 0.6634, 0.3372, 0.6292], ["Nd", 0.7011, 0.9838, 0.9277], ["Y", 0.525, 0.2296, 0.9338], ["O", 0.4071, 0.4701, 0.7551], ["O", 0.18, 0.7165, 0.6771], ["O", 0.6617, 0.8439, 0.627], ["O", 0.9836, 0.9783, 0.9645], ["O", 0.2714, 0.5758, 0.7117], ["O", 0.3811, 0.2864, 0.8117]]}, "structure_after_r2scan": {"lattice_angstrom": [[9.228, 5.328, 0.0], [-9.228, 5.328, 0.0], [0.0, 0.0, 46.288]], "sites_fractional": [["Si", 0.0046, 0.4958, 0.592], ["Si", 0.1533, 0.8259, 0.5915], ["Si", 0.9923, 0.994, 0.5937], ["Si", 0.1632, 0.3268, 0.5919], ["Si", 0.3338, 0.6775, 0.5911], ["Si", 0.3263, 0.1604, 0.5946], ["Si", 0.4921, 0.5046, 0.5931], ["Si", 0.6644, 0.8349, 0.5941], ["Si", 0.5046, 0.004, 0.5917], ["Si", 0.668, 0.3328, 0.5931], ["Si", 0.8257, 0.6639, 0.5934], ["Si", 0.8356, 0.165, 0.5917], ["C", 0.1635, 0.6663, 0.5777], ["C", 0.3295, 0.9961, 0.5803], ["C", 0.1632, 0.1608, 0.5792], ["C", 0.3273, 0.502, 0.5791], ["C", 0.5024, 0.8374, 0.5781], ["C", 0.4966, 0.3331, 0.5815], ["C", 0.6617, 0.6658, 0.5795], ["C", 0.8305, 0.9974, 0.5787], ["C", 0.6687, 0.1694, 0.5784], ["C", 0.8343, 0.4997, 0.5801], ["C", 0.9914, 0.8296, 0.5785], ["C", 0.0001, 0.3302, 0.5779], ["Si", 0.1659, 0.6665, 0.5374], ["Si", 0.3323, 0.9991, 0.5384], ["Si", 0.1657, 0.165, 0.5382], ["Si", 0.3321, 0.5005, 0.538], ["Si", 0.5011, 0.8343, 0.5377], ["Si", 0.4992, 0.3332, 0.5388], ["Si", 0.6659, 0.6668, 0.5383], ["Si", 0.8328, 0.9991, 0.5381], ["Si", 0.6673, 0.1672, 0.5377], ["Si", 0.8336, 0.5, 0.5384], ["Si", 0.9979, 0.8325, 0.5379], ["Si", 0.0001, 0.3327, 0.5375], ["C", 0.1667, 0.5, 0.5242], ["C", 0.3333, 0.8333, 0.5242], ["C", 0.1667, 1.0, 0.5242], ["C", 0.3333, 0.3333, 0.5242], ["C", 0.5, 0.6667, 0.5242], ["C", 0.5, 0.1667, 0.5242], ["C", 0.6667, 0.5, 0.5242], ["C", 0.8333, 0.8333, 0.5242], ["C", 0.6667, 1.0, 0.5242], ["C", 0.8333, 0.3333, 0.5242], ["C", 0.0, 0.6667, 0.5242], ["C", 0.0, 0.1667, 0.5242], ["Si", 0.1667, 0.5, 0.4832], ["Si", 0.3333, 0.8333, 0.4832], ["Si", 0.1667, 1.0, 0.4832], ["Si", 0.3333, 0.3333, 0.4832], ["Si", 0.5, 0.6667, 0.4832], ["Si", 0.5, 0.1667, 0.4832], ["Si", 0.6667, 0.5, 0.4832], ["Si", 0.8333, 0.8333, 0.4832], ["Si", 0.6667, 1.0, 0.4832], ["Si", 0.8333, 0.3333, 0.4832], ["Si", 0.0, 0.6667, 0.4832], ["Si", 0.0, 0.1667, 0.4832], ["C", 0.1667, 0.6667, 0.4696], ["C", 0.3333, 0.0, 0.4696], ["C", 0.1667, 0.1667, 0.4696], ["C", 0.3333, 0.5, 0.4696], ["C", 0.5, 0.8333, 0.4696], ["C", 0.5, 0.3333, 0.4696], ["C", 0.6667, 0.6667, 0.4696], ["C", 0.8333, 0.0, 0.4696], ["C", 0.6667, 0.1667, 0.4696], ["C", 0.8333, 0.5, 0.4696], ["C", 0.0, 0.8333, 0.4696], ["C", 0.0, 0.3333, 0.4696], ["Si", 0.1667, 0.6667, 0.4288], ["Si", 0.3333, 0.0, 0.4288], ["Si", 0.1667, 0.1667, 0.4288], ["Si", 0.3333, 0.5, 0.4288], ["Si", 0.5, 0.8333, 0.4288], ["Si", 0.5, 0.3333, 0.4288], ["Si", 0.6667, 0.6667, 0.4288], ["Si", 0.8333, 0.0, 0.4288], ["Si", 0.6667, 0.1667, 0.4288], ["Si", 0.8333, 0.5, 0.4288], ["Si", 0.0, 0.8333, 0.4288], ["Si", 0.0, 0.3333, 0.4288], ["C", 1.0, 0.5, 0.4154], ["C", 0.1667, 0.8333, 0.4154], ["C", 0.0, 0.0, 0.4154], ["C", 0.1667, 0.3333, 0.4154], ["C", 0.3333, 0.6667, 0.4154], ["C", 0.3333, 0.1667, 0.4154], ["C", 0.5, 0.5, 0.4154], ["C", 0.6667, 0.8333, 0.4154], ["C", 0.5, 1.0, 0.4154], ["C", 0.6667, 0.3333, 0.4154], ["C", 0.8333, 0.6667, 0.4154], ["C", 0.8333, 0.1667, 0.4154], ["Si", 1.0, 0.5, 0.3745], ["Si", 0.1667, 0.8333, 0.3745], ["Si", 0.0, 0.0, 0.3745], ["Si", 0.1667, 0.3333, 0.3745], ["Si", 0.3333, 0.6667, 0.3745], ["Si", 0.3333, 0.1667, 0.3745], ["Si", 0.5, 0.5, 0.3745], ["Si", 0.6667, 0.8333, 0.3745], ["Si", 0.5, 1.0, 0.3745], ["Si", 0.6667, 0.3333, 0.3745], ["Si", 0.8333, 0.6667, 0.3745], ["Si", 0.8333, 0.1667, 0.3745], ["C", 0.1667, 0.6667, 0.3608], ["C", 0.3333, 0.0, 0.3608], ["C", 0.1667, 0.1667, 0.3608], ["C", 0.3333, 0.5, 0.3608], ["C", 0.5, 0.8333, 0.3608], ["C", 0.5, 0.3333, 0.3608], ["C", 0.6667, 0.6667, 0.3608], ["C", 0.8333, 0.0, 0.3608], ["C", 0.6667, 0.1667, 0.3608], ["C", 0.8333, 0.5, 0.3608], ["C", 0.0, 0.8333, 0.3608], ["C", 0.0, 0.3333, 0.3608], ["H", 0.1667, 0.6667, 0.3377], ["H", 0.3333, 0.0, 0.3377], ["H", 0.1667, 0.1667, 0.3377], ["H", 0.3333, 0.5, 0.3377], ["H", 0.5, 0.8333, 0.3377], ["H", 0.5, 0.3333, 0.3377], ["H", 0.6667, 0.6667, 0.3377], ["H", 0.8333, 0.0, 0.3377], ["H", 0.6667, 0.1667, 0.3377], ["H", 0.8333, 0.5, 0.3377], ["H", 0.0, 0.8333, 0.3377], ["H", 0.0, 0.3333, 0.3377], ["Si", 0.0028, 0.5043, 0.9989], ["Si", 0.166, 0.8318, 0.9998], ["Si", 0.9985, 0.0014, 0.999], ["Si", 0.1686, 0.3353, 0.9965], ["Si", 0.3356, 0.6687, 0.9985], ["Si", 0.3343, 0.1652, 0.9984], ["Si", 0.5013, 0.4986, 0.9989], ["Si", 0.6709, 0.8343, 0.9986], ["Si", 0.5021, 0.0012, 0.997], ["Si", 0.6669, 0.3349, 1.0], ["Si", 0.8323, 0.6642, 0.0106], ["Si", 0.8336, 0.1684, 0.9983], ["C", 0.1689, 0.6677, 0.0133], ["C", 0.3343, 0.999, 0.0124], ["C", 0.1669, 0.1673, 0.0116], ["C", 0.3342, 0.5003, 0.0121], ["C", 0.5034, 0.8351, 0.0119], ["C", 0.499, 0.3324, 0.0133], ["C", 0.6658, 0.6663, 0.0141], ["C", 0.8343, 0.002, 0.0129], ["C", 0.6669, 0.167, 0.0126], ["C", 0.8351, 0.4989, 0.0147], ["C", 0.9997, 0.8348, 0.0139], ["C", 0.0021, 0.3353, 0.0118], ["Si", 0.1679, 0.6667, 0.0539], ["Si", 0.3345, 0.9998, 0.0535], ["Si", 0.1665, 0.1676, 0.0533], ["Si", 0.3324, 0.4991, 0.0533], ["Si", 0.5008, 0.8345, 0.0533], ["Si", 0.4987, 0.3322, 0.0539], ["Si", 0.6651, 0.6665, 0.0554], ["Si", 0.8333, 0.0011, 0.0538], ["Si", 0.6659, 0.1658, 0.0535], ["Si", 0.8336, 0.4986, 0.0556], ["Si", 0.0007, 0.8346, 0.0555], ["Si", 0.0012, 0.3337, 0.0532], ["C", 0.1667, 0.5, 0.0679], ["C", 0.3333, 0.8333, 0.0679], ["C", 0.1667, 1.0, 0.0679], ["C", 0.3333, 0.3333, 0.0679], ["C", 0.5, 0.6667, 0.0679], ["C", 0.5, 0.1667, 0.0679], ["C", 0.6667, 0.5, 0.0679], ["C", 0.8333, 0.8333, 0.0679], ["C", 0.6667, 1.0, 0.0679], ["C", 0.8333, 0.3333, 0.0679], ["C", 0.0, 0.6667, 0.0679], ["C", 0.0, 0.1667, 0.0679], ["Si", 0.1667, 0.5, 0.1088], ["Si", 0.3333, 0.8333, 0.1088], ["Si", 0.1667, 1.0, 0.1088], ["Si", 0.3333, 0.3333, 0.1088], ["Si", 0.5, 0.6667, 0.1088], ["Si", 0.5, 0.1667, 0.1088], ["Si", 0.6667, 0.5, 0.1088], ["Si", 0.8333, 0.8333, 0.1088], ["Si", 0.6667, 1.0, 0.1088], ["Si", 0.8333, 0.3333, 0.1088], ["Si", 0.0, 0.6667, 0.1088], ["Si", 0.0, 0.1667, 0.1088], ["C", 0.1667, 0.6667, 0.1224], ["C", 0.3333, 0.0, 0.1224], ["C", 0.1667, 0.1667, 0.1224], ["C", 0.3333, 0.5, 0.1224], ["C", 0.5, 0.8333, 0.1224], ["C", 0.5, 0.3333, 0.1224], ["C", 0.6667, 0.6667, 0.1224], ["C", 0.8333, 0.0, 0.1224], ["C", 0.6667, 0.1667, 0.1224], ["C", 0.8333, 0.5, 0.1224], ["C", 0.0, 0.8333, 0.1224], ["C", 0.0, 0.3333, 0.1224], ["Si", 0.1667, 0.6667, 0.1632], ["Si", 0.3333, 0.0, 0.1632], ["Si", 0.1667, 0.1667, 0.1632], ["Si", 0.3333, 0.5, 0.1632], ["Si", 0.5, 0.8333, 0.1632], ["Si", 0.5, 0.3333, 0.1632], ["Si", 0.6667, 0.6667, 0.1632], ["Si", 0.8333, 0.0, 0.1632], ["Si", 0.6667, 0.1667, 0.1632], ["Si", 0.8333, 0.5, 0.1632], ["Si", 0.0, 0.8333, 0.1632], ["Si", 0.0, 0.3333, 0.1632], ["C", 1.0, 0.5, 0.1767], ["C", 0.1667, 0.8333, 0.1767], ["C", 0.0, 0.0, 0.1767], ["C", 0.1667, 0.3333, 0.1767], ["C", 0.3333, 0.6667, 0.1767], ["C", 0.3333, 0.1667, 0.1767], ["C", 0.5, 0.5, 0.1767], ["C", 0.6667, 0.8333, 0.1767], ["C", 0.5, 1.0, 0.1767], ["C", 0.6667, 0.3333, 0.1767], ["C", 0.8333, 0.6667, 0.1767], ["C", 0.8333, 0.1667, 0.1767], ["Si", 1.0, 0.5, 0.2176], ["Si", 0.1667, 0.8333, 0.2176], ["Si", 0.0, 0.0, 0.2176], ["Si", 0.1667, 0.3333, 0.2176], ["Si", 0.3333, 0.6667, 0.2176], ["Si", 0.3333, 0.1667, 0.2176], ["Si", 0.5, 0.5, 0.2176], ["Si", 0.6667, 0.8333, 0.2176], ["Si", 0.5, 1.0, 0.2176], ["Si", 0.6667, 0.3333, 0.2176], ["Si", 0.8333, 0.6667, 0.2176], ["Si", 0.8333, 0.1667, 0.2176], ["C", 0.1667, 0.6667, 0.2312], ["C", 0.3333, 0.0, 0.2312], ["C", 0.1667, 0.1667, 0.2312], ["C", 0.3333, 0.5, 0.2312], ["C", 0.5, 0.8333, 0.2312], ["C", 0.5, 0.3333, 0.2312], ["C", 0.6667, 0.6667, 0.2312], ["C", 0.8333, 0.0, 0.2312], ["C", 0.6667, 0.1667, 0.2312], ["C", 0.8333, 0.5, 0.2312], ["C", 0.0, 0.8333, 0.2312], ["C", 0.0, 0.3333, 0.2312], ["H", 0.1667, 0.6667, 0.2543], ["H", 0.3333, 0.0, 0.2543], ["H", 0.1667, 0.1667, 0.2543], ["H", 0.3333, 0.5, 0.2543], ["H", 0.5, 0.8333, 0.2543], ["H", 0.5, 0.3333, 0.2543], ["H", 0.6667, 0.6667, 0.2543], ["H", 0.8333, 0.0, 0.2543], ["H", 0.6667, 0.1667, 0.2543], ["H", 0.8333, 0.5, 0.2543], ["H", 0.0, 0.8333, 0.2543], ["H", 0.0, 0.3333, 0.2543], ["O", 0.8138, 0.656, 0.6294], ["O", 0.2358, 0.8047, 0.8521], ["O", 0.3384, 0.7095, 0.6261], ["Nd", 0.7897, 0.392, 0.8609], ["Y", 0.6237, 0.6955, 0.7474], ["O", 0.8207, 0.6256, 0.854], ["O", 0.815, 0.4392, 0.8067], ["O", 0.7695, 0.8004, 0.9073], ["O", 0.4969, 0.8283, 0.8292], ["O", 0.8037, 0.6335, 0.754], ["O", 0.4961, 0.8, 0.7651], ["O", 0.8343, 0.1671, 0.963], ["O", 0.6561, 0.863, 0.7088], ["Nd", 0.9518, 0.1362, 0.8591], ["O", 0.0265, 0.3341, 0.749], ["O", 0.1724, 0.3383, 0.9603], ["O", 0.1819, 0.7466, 0.7428], ["O", 0.0627, 0.8273, 0.8006], ["Nd", 0.3895, 0.276, 0.8611], ["Nd", 0.71, 0.1758, 0.6586], ["O", 0.924, 0.6822, 0.6981], ["Y", 0.3229, 0.8867, 0.6506], ["Y", 0.961, 0.6121, 0.6547], ["O", 0.8463, 0.1684, 0.6268], ["O", 0.1616, 0.0988, 0.7466], ["Nd", 0.0433, 0.8425, 0.8626], ["O", 0.3711, 0.0341, 0.7768], ["O", 0.1648, 0.3132, 0.6273], ["Nd", 0.881, 0.7534, 0.943], ["Y", 0.8317, 0.6547, 0.8041], ["Y", 0.9647, 0.3562, 0.9319], ["Nd", 0.3905, 0.4992, 0.8022], ["Nd", 0.2773, 0.8052, 0.9293], ["Nd", 0.2808, 0.7952, 0.7944], ["O", 0.9746, 0.1597, 0.9101], ["O", 0.6129, 0.5524, 0.6908], ["O", 0.7533, 0.1416, 0.7936], ["O", 0.4478, 0.7559, 0.8955], ["O", 0.3234, 0.2352, 0.6909], ["O", 0.4099, 0.0257, 0.9045], ["O", 0.0706, 0.8544, 0.9114], ["Y", 0.4885, 0.9693, 0.8656], ["O", 0.689, 0.8238, 0.9639], ["O", 0.5029, 0.0043, 0.9611], ["Nd", 0.5906, 0.2315, 0.7934], ["O", 0.5199, 0.0209, 0.6273], ["O", 0.7575, 0.3081, 0.9081], ["O", 0.6339, 0.6702, 0.7986], ["Nd", 0.7619, 0.7907, 0.6667], ["O", 0.1274, 0.8084, 0.627], ["Nd", 0.3835, 0.1107, 0.7281], ["Nd", 0.4106, 0.7994, 0.7189], ["O", 0.4711, 0.5122, 0.6287], ["O", 0.1602, 0.5374, 0.9089], ["O", 0.4121, 0.5093, 0.8551], ["Y", 0.7251, 0.4806, 0.7176], ["O", 0.3369, 0.1626, 0.9631], ["Y", 0.114, 0.1407, 0.6606], ["O", 0.0724, 0.3006, 0.6877], ["O", 0.0255, 0.4919, 0.6272], ["O", 0.5602, 0.201, 0.8476], ["Nd", 0.0566, 0.516, 0.7162], ["O", 0.8359, 0.9113, 0.7608], ["O", 0.155, 0.0955, 0.8651], ["O", 0.8286, 0.3954, 0.6874], ["O", 0.9862, 0.372, 0.8511], ["O", 0.141, 0.8244, 0.9653], ["O", 0.9591, 0.9785, 0.6953], ["Nd", 0.2369, 0.5881, 0.8612], ["O", 0.706, 0.0048, 0.8752], ["O", 0.0804, 0.2257, 0.812], ["O", 0.3364, 0.673, 0.9632], ["Nd", 0.6419, 0.7496, 0.8645], ["O", 0.9828, 0.9819, 0.629], ["Y", 0.6896, 0.9136, 0.7997], ["Nd", 0.239, 0.5129, 0.6552], ["O", 0.4493, 0.004, 0.6911], ["O", 0.9927, 0.5126, 0.9644], ["Nd", 0.3729, 0.5246, 0.9307], ["Nd", 0.1602, 0.1162, 0.9266], ["Y", 0.9807, 0.3503, 0.7982], ["O", 0.5164, 0.5131, 0.9643], ["O", 0.318, 0.1514, 0.6308], ["Nd", 0.8711, 0.0752, 0.7277], ["O", 0.846, 0.9062, 0.8348], ["O", 0.3891, 0.3148, 0.9106], ["O", 0.6783, 0.3522, 0.9657], ["O", 0.2014, 0.5546, 0.8067], ["Nd", 0.0083, 0.8353, 0.7365], ["Nd", 0.1683, 0.0846, 0.796], ["Nd", 0.2437, 0.3403, 0.7264], ["O", 0.5966, 0.2805, 0.7425], ["Nd", 0.5049, 0.3651, 0.6553], ["O", 0.6729, 0.33, 0.6294], ["Nd", 0.7262, 0.9852, 0.9268], ["Y", 0.5315, 0.2179, 0.9334], ["O", 0.4387, 0.4797, 0.7541], ["O", 0.1793, 0.6836, 0.6765], ["O", 0.6628, 0.8368, 0.6292], ["O", 0.9919, 0.9825, 0.9636], ["O", 0.2985, 0.5638, 0.7071], ["O", 0.3922, 0.2833, 0.8099]]}, "definitions": "The barrier for holes is the channel's valence edge less the insulator's, and that for electrons is the insulator's conduction edge less the channel's. By our own rule, the glass's valence edge passes over one filled level for every 20 anions, which in oxides usually puts it 0.2 to 0.7 eV under the highest, and with nitrogen can put it further. Its conduction edge passes over up to as many empty levels that are spread over fewer than ten atoms.", "notes_on_the_results": {"caveats": ["Half or more of this design's stacks partly crystallised, so its mean barriers aren't those of a wholly amorphous insulator."]}, "run_times": ["r²SCAN and HSE06 on the channel's crystal in our DFT code (8 atoms): 8 s on 16 vCPUs (Intel Xeon).", "melt, quench and vibrations of the glass with PET-MAD, 6 runs (100 atoms): 1,674 to 1,857 s each on 4 vCPUs (AMD EPYC).", "r²SCAN relaxation of the glass in our DFT code, 6 runs (100 atoms): 216 to 1,035 s each on 16 vCPUs (Intel Xeon).", "levels of the glass in our DFT code, once with HSE06 and twice with dielectric-dependent PBE0, 6 runs (100 atoms): 353 to 1,358 s each on 16 vCPUs (Intel Xeon).", "melt and quench of the insulator on the channel with PET-MAD, 10 runs (270 atoms): 1,074 to 1,555 s each on 16 vCPUs (AMD EPYC).", "r²SCAN relaxation of the stack in our DFT code, 10 runs (366 atoms): 333 to 855 s each on 16 vCPUs (Intel Xeon)."]}